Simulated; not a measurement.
{"formula": "Cu2HgIn2S5", "space_group": "Cm", "property": "point defect", "of": {"defect": "Hg on In's site", "site": ["In", "2a", 0.7924, 0, 0.8068]}, "method": {"name": "HSE06 supercell at one k-point, with the atoms held where r²SCAN left them after a search in PBEsol, and corrected for its size", "program": "VASP 6.6.1, with our DFT code for the band gap and the permittivities, and pydefect 0.10.1 for the correction", "known_error": "This sort of defect wasn't checked systematically, but donors' levels deeper than 0.1 eV were 0.3 eV from measured ones on average, and anion vacancies' 0.5 eV; those tests had no host whose gap r²SCAN closes."}, "notes": ["Charges from +1 to −1 were calculated, in a supercell of 50 atoms whose images lie 9.7 Å apart. There, at one mean-value k-point, away from Γ, VASP relaxed eleven defect structures with PBEsol, and then, with r²SCAN, the best at each charge that the defect held. A relaxation stops, often at its first step in the second functional, once it is predicted to gain under 4 meV more in the first or 8 meV in the second, and that gain is counted. One that runs out of steps may have up to 50 meV left. The size correction (after Kumagai and Oba) uses a static permittivity of 13.9 to 15.8 by axis, from our DFT code's perturbation theory with r²SCAN. That functional gives this crystal next to no gap, so the permittivity is a rough one, from a coarse k-mesh that avoids the points of high symmetry. Of two sites it is on the one that is lowest at a charge of −1, by 0.20 eV in PBEsol. Its other charges were started only there, and on another site its levels may differ.", "A shallow level's depth isn't the hybrid's own, since the model takes its mass and permittivity from the study in r²SCAN.", "The remaining notes are on the crystal's structure and ground state.", "r²SCAN puts Cu's and Ag's filled d levels too high, so such a compound's gap is typically 0.6 to 1.1 eV too narrow, and can close."], "caution": "Some of these results are doubtful; see the notes after them.", "values": {"host_band_gap_eV": 0.74, "stable_charges": [0, -1], "transition_levels": [{"charges": "0/-1", "above_valence_band_eV": 0.03, "below_conduction_band_eV": 0.72, "kind": "shallow acceptor"}]}, "structure": {"cell": {"a": 20.693, "b": 3.966, "c": 5.594, "beta": 105.4}, "sites": [["Cu", "2a", 0, 0, 0], ["Cu", "2a", 0.1904, 0, 0.1943], ["Hg", "2a", 0.4031, 0, 0.4162], ["In", "2a", 0.5949, 0, 0.6054], ["In", "2a", 0.7924, 0, 0.8068], ["S", "2a", 0.0946, 0, 0.3321], ["S", "2a", 0.2857, 0, 0.526], ["S", "2a", 0.4997, 0, 0.7936], ["S", "2a", 0.6939, 0, 0.9818], ["S", "2a", 0.9012, 0, 0.1216]], "relaxed_in": "r²SCAN", "starting_structure": "a calculated one, made by putting other elements into a structure from the Materials Project or the Crystallography Open Database and relaxing it with the learned potential PET-OMat"}, "ground_state": {"method": "r²SCAN", "program": "our DFT code", "energy_above_hull_meV_per_atom": 13, "magnetic_order": "none"}, "notes_on_the_results": {"notes": ["VASP then ran HSE06 on two of the defect's structures and on the perfect cell, with the atoms held. Those are the states that were stable in r²SCAN or might become so, and the hybrid hasn't tested any other charge. The valence-band top is the perfect cell's highest level, moved by r²SCAN's step from its k-point to the true top, and the gap of 0.7 eV is HSE06's by our DFT code. Spin–orbit coupling is left out, and may narrow that gap by up to a few tenths of an eV.", "As the Fermi level rises through the gap, the defect's charge goes from 0 to −1. (0/−1) is shallow: no deeper state of its hole was found, and a hydrogen-like model with a calculated band mass of 0.43 free-electron masses binds it by roughly 0.027 eV. No positive state was found to be stable in the gap.", "Counting from the valence-band top, the study from r²SCAN's energies, in the same gap, has (0/−1) shallow, about 0.027 eV from the valence-band top by a hydrogen-like model.", "At a charge of −1, it has 4 S at 2.53 to 2.64 Å, where In had 4 S at 2.46 to 2.51 Å.", "In HSE06 some of the charge is in a band at a charge of 0, so that state is left out.", "These further numbers aren't settled. A state at a charge of 0 isn't counted, since some of the charge is in a band. If it is counted, then by HSE06's own states, at 0 and −1, (0/−1) lies 0.04 eV inside the valence band. The energy of so spread a hole depends on the cell. At its one k-point, the perfect crystal's highest filled level lies 0.33 eV below the valence-band top, and the hole gains up to 0.12 eV by exchange with itself.", "With so narrow a gap in r²SCAN the bands are far from parabolic, so the band mass is rough, and so is a shallow level's depth. Only the nearest neighbours are listed, so longer bonds may be left out.", "In r²SCAN the crystal's bands meet or nearly do, so its step to the valence-band top is rough."]}, "run_times": {"this_property": ["Our DFT code, r²SCAN single point (10 atoms, 40 k-points): 10 s on 4 vCPUs (AMD EPYC).", "Our DFT code, HSE06 single point with band energies, 2 runs (10 atoms, 100 k-points): 4.4 min (bands at 1 k-point) and 7.2 min (bands at 5 k-points) on 16 vCPUs (AMD EPYC).", "Our DFT code, HSE06 single point (10 atoms, 100 k-points): 3.1 min on 16 vCPUs (AMD EPYC).", "Our DFT code, r²SCAN single point with band energies (10 atoms, 100 k-points, bands at 4 k-points): 22 s on 4 vCPUs (AMD EPYC).", "Our DFT code, r²SCAN DFPT permittivity and Born charges with their ground state (10 atoms, 48 k-points): 2.5 min on 16 vCPUs (AMD EPYC).", "Our DFT code, r²SCAN DFPT Γ-point phonons with their ground state (10 atoms, 48 k-points): 17 min on 16 vCPUs (AMD EPYC).", "pydefect, finite-size charge corrections, 11 runs: 2 to 3 s each on 4 vCPUs (AMD EPYC), summing to 27 s.", "Its runs, timed or not, include those on the perfect crystal, and the semilocal search for the defect's structures."]}}